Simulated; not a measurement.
{"material": "amorphous Zn₄₆Ga₂₃In₁₇W₁₄ oxide", "nominal_atomic_percent": {"Ga": 9.27, "In": 6.85, "O": 59.68, "W": 5.65, "Zn": 18.55}, "how_its_cells_were_made": "The learned potential PET-MAD-S 1.6 cooled 6 melts of about 100 atoms (starting temperature 2900 to 3500 K) at 63 to 78 K/ps, with its pressure corrected to DFT's, to 45% of their starting temperature, and then to 300 K in a few ps. VASP, in r²SCAN+rVV10 without spin, then relaxed each glass's atoms and volume at 0 K. Springs kept the hot anions from pairing. So fast a quench leaves more disorder than a real glass has, and the composition may really crystallise or unmix.", "cell": "Number 6 of 6. One cell's values scatter about the glass's.", "atoms_in_the_cell": {"Ga": 9, "In": 7, "O": 61, "W": 6, "Zn": 19}, "structure": {"method": "A learned potential's quench, last relaxed in r²SCAN+rVV10 by our DFT code.", "cubic_cell_side_angstrom": 10.813, "positions_angstrom": {"Ga": [[2.84, 0.19, 0.92], [5.01, 2.26, 2.43], [8.36, 2.81, 10.61], [4.45, 5.18, 0.76], [10.45, 8.34, 3.0], [5.24, 7.52, 4.98], [8.16, 9.05, 4.62], [1.79, 1.57, 3.44], [5.93, 0.12, 4.65]], "In": [[8.57, 5.76, 4.85], [5.7, 8.41, 1.69], [3.07, 8.58, 10.18], [0.18, 0.86, 9.86], [9.18, 3.42, 7.21], [3.23, 2.83, 9.33], [8.42, 0.05, 1.84]], "O": [[9.67, 10.32, 0.18], [4.65, 10.1, 9.93], [8.35, 4.32, 3.39], [4.66, 4.21, 4.72], [5.13, 6.86, 0.38], [6.44, 6.08, 4.55], [7.08, 0.08, 8.96], [2.84, 5.1, 1.69], [8.39, 6.8, 10.36], [9.83, 10.79, 8.32], [4.96, 6.39, 6.54], [1.54, 10.12, 6.88], [1.79, 4.29, 10.02], [6.81, 9.84, 0.68], [7.44, 4.27, 6.06], [2.16, 1.75, 0.03], [6.42, 8.82, 5.57], [3.39, 2.45, 3.25], [4.68, 1.01, 1.1], [10.39, 5.29, 1.62], [9.61, 5.24, 8.48], [4.57, 7.93, 3.35], [9.82, 8.09, 8.73], [9.15, 7.56, 4.09], [1.81, 5.27, 7.48], [8.9, 1.94, 5.81], [3.68, 9.26, 1.24], [0.96, 3.08, 2.71], [1.59, 10.07, 10.38], [1.31, 7.73, 2.94], [4.5, 4.43, 9.9], [8.09, 4.47, 0.61], [9.72, 9.95, 3.31], [5.24, 1.88, 9.38], [5.15, 3.6, 7.35], [5.41, 3.99, 1.85], [10.18, 2.65, 10.8], [2.06, 5.55, 4.64], [3.09, 1.74, 7.58], [9.11, 1.69, 2.97], [7.35, 6.73, 2.11], [4.37, 9.77, 7.54], [7.88, 2.96, 8.84], [3.69, 7.28, 8.77], [10.32, 4.83, 5.77], [9.08, 9.95, 5.92], [6.89, 5.72, 8.52], [2.0, 10.79, 2.56], [1.44, 7.21, 10.57], [6.14, 1.77, 3.78], [4.01, 10.77, 4.93], [7.15, 8.26, 8.68], [0.51, 7.54, 6.21], [8.46, 6.94, 6.6], [7.3, 1.53, 0.56], [0.16, 2.56, 8.09], [7.01, 9.98, 3.41], [6.37, 0.58, 6.42], [3.27, 8.16, 5.57], [0.95, 1.29, 5.02], [9.81, 7.76, 1.34]], "W": [[3.19, 9.78, 6.24], [5.63, 4.79, 6.06], [5.92, 0.44, 10.36], [1.0, 5.86, 6.03], [8.76, 6.13, 1.13], [8.5, 6.76, 8.35]], "Zn": [[0.02, 4.01, 9.44], [2.4, 5.96, 9.26], [0.05, 8.66, 10.67], [1.32, 1.68, 6.81], [5.53, 6.97, 9.2], [8.35, 0.58, 7.12], [2.96, 4.31, 3.5], [8.55, 9.66, 9.51], [6.35, 9.49, 7.42], [6.55, 5.02, 2.9], [6.2, 3.91, 9.08], [9.91, 3.4, 2.45], [9.98, 0.67, 4.58], [7.85, 2.55, 4.25], [4.99, 1.56, 7.3], [10.5, 9.27, 7.13], [2.83, 8.87, 2.96], [1.33, 6.37, 1.53], [1.64, 3.46, 0.99]]}}, "density": {"method": "The volume that VASP's r²SCAN+rVV10 gave after the learned potential's quench.", "known_error": "It was 4% from the measured density (root mean square) in 45 oxide glasses and dense films.", "g_per_cm3": 6.24}, "thermal_conductivity": {"method": "Calculated by the harmonic theory of Allen and Feldman, in r²SCAN+rVV10 without spin, by our plane-wave PAW DFT code. That relaxed the cell's atoms again at its volume, to 0.003 eV/Å, and found its force constants by perturbation theory, at 500 eV and Γ. They were interpolated to 4×4×4 wavevectors, with the long-ranged forces of the Born charges. A mode's diffusivity sums its couplings to the others by the heat flux, and we gave that sum's delta function a Gaussian's standard deviation of 0.94 meV, which is four spacings of the lower half of the modes. The modes have Bose–Einstein statistics, and the structure is frozen at every temperature. Anharmonicity, the long free paths of sound waves, any electrons' heat and a film's interfaces are left out.", "known_error": "It usually reads low, and it failed its check on films. For about 55 bulk oxide glasses at room temperature, it gave a median 0.8 of the measured value, and 0.65 to 1.1 for eight in ten. About a quarter of those were measured as diffusivities, which we multiplied by our own heat capacities. For 19 oxide and nitride films the median was 0.8 too, but that range was 0.5 to 1.6, and it predicted the changes between one laboratory's films no better than assuming none. In–Zn and In–Ga–Zn oxides read 0.45 to 0.75, and no oxide of Hf or Zr could be checked. Other temperatures are nearly unchecked, and the cold values can be much lower still, as Si₃N₄'s was at 100 K.", "at_300_k_w_per_m_k": 0.754, "along_x_y_and_z_at_300_k_w_per_m_k": [0.751, 0.793, 0.718], "by_temperature_w_per_m_k": {"100 K": 0.446, "150 K": 0.576, "200 K": 0.659, "250 K": 0.715, "300 K": 0.754, "400 K": 0.801, "500 K": 0.827, "600 K": 0.842}}, "dielectric_response": {"method": "Perturbation theory in r²SCAN+rVV10 by our DFT code, on a shifted 2×2×2 mesh, with the ions' part from the harmonic modes at Γ. One soft mode can dominate that part in a cell.", "known_error": "These weren't themselves checked against measurements. In 356 oxide cells both constants were a median 2% above those of a method in VASP, whose static constant erred by about 25% against measured oxides. That one was 1.6 to 1.8 times too high for five of nine films with much La or Zr, and only 0.4 to 0.6 of the four highest measured constants, those of Nb₂O₅, SrTa₂O₆, LaLuO₃ and a bismuth borate.", "electronic_dielectric_constant": 4.14, "static_dielectric_constant": 16.7, "mean_born_charges_e": {"Ga": 2.98, "In": 3.37, "O": -2.06, "W": 5.47, "Zn": 2.25}}, "run_times": ["r²SCAN+rVV10 relaxation, perturbation theory with a field and Allen–Feldman sums in our DFT code (102 atoms): 714 s on 16 vCPUs (AMD EPYC)."]}